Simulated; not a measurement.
{"formula": "Cs2SeCl2F4", "space_group": "I4/mmm", "property": "relaxed structure and formation energy", "method": {"name": "r²SCAN+rVV10", "program": "dft"}, "notes": ["A learned potential took the relaxation's first steps, and DFT finished it. No distortion of lower symmetry was looked for, except any that an order of spins or orbitals brings, so the crystal may be unstable against one.", "The hull is built from a list of measured and predicted phases of these elements, in the same method. Most of those were relaxed by a learned potential and then loosely by DFT, which in a few left the potential's cell as it was.", "The formation energy is relative to bcc Cs, trigonal Se, Cl₂ molecules and F₂ molecules.", "Our list of phases has no other structure of this formula, so none was compared.", "The gap of a halide in r²SCAN+rVV10 is typically 25 to 35% too narrow, by our tests."], "values": {"formation_energy_eV_per_atom": -2.102, "energy_above_hull_meV_per_atom": 36, "cohesive_energy_eV_per_atom": 3.26, "band_gap_eV": 2.8, "gap_is_direct": true, "least_direct_gap_eV": 2.8, "density_g_per_cm3": 4.05, "volume_Å3_per_atom": 22.42, "magnetic_order": "none", "dimensions_of_bonding": 3, "is_polar": false, "nearest_neighbours_Å": {"Se–F": 1.94, "Se–Cl": 2.44, "Cs–F": 3.27}, "neighbours": {"Cs": "8 F at 3.27 Å and 4 Cl at 3.51 Å [distorted CsF₈Cl₄ cuboctahedron]", "Se": "4 F at 1.94 Å and 2 Cl at 2.44 Å [SeF₄Cl₂ octahedron]", "Cl": "1 Se at 2.44 Å and 4 Cs at 3.51 Å", "F": "1 Se at 1.94 Å and 4 Cs at 3.27 Å"}, "lowest_mixture_of_other_formulas": [{"formula": "CsSeF5", "space_group": "Pnma", "share_of_atoms": 0.622, "formation_energy_eV_per_atom": -2.302, "structure_is_by_analogy": true}, {"formula": "Cs2SeCl6", "space_group": "Fm-3m", "share_of_atoms": 0.2, "formation_energy_eV_per_atom": -1.451, "structure_is_from": "the Materials Project"}, {"formula": "CsCl", "space_group": "Pm-3m", "share_of_atoms": 0.178, "formation_energy_eV_per_atom": -2.341, "structure_is_from": "the Materials Project"}], "energy_above_that_mixture_meV_per_atom": 36}, "structure": {"cell": {"a": 6.972, "c": 8.303}, "sites": [["Cs", "4d", 0, 0.5, 0.25], ["Se", "2a", 0, 0, 0], ["Cl", "4e", 0, 0, 0.2942], ["F", "8h", 0.1964, 0.1964, 0]], "relaxed_in": "r²SCAN+rVV10", "before_relaxation": {"source": "a calculated one from the Alexandria database", "space_group": "I4/mmm", "cell": {"a": 7.161, "c": 8.973}, "sites": [["Cs", "4d", 0, 0.5, 0.25], ["Se", "2a", 0, 0, 0], ["Cl", "4e", 0, 0, 0.274], ["F", "8h", 0.1935, 0.1935, 0]]}}, "notes_on_the_results": {"notes": ["No moments survive from a start with parallel spins.", "The band gap is direct, at the zone-boundary point k = (0.5, 0, 0.5). The valence bands are as high at a point near k = (0.05, 0.05, 0.57), to within 0.01 eV. Here k is in the reciprocal axes of the conventional cell."], "on_the_method": {"known_error": "On compounds with a large volume per atom in our tests, it missed measured formation enthalpies by 0.06 eV per atom and volumes by 1.7% on average. Its competing phases and elements may have used any of our builds. Put on one zero, their energies agreed within 0.13 meV per atom in nine of ten, but about one magnetic run in fifty ended in another state."}}, "run_times": {"relaxation_and_ground_state": ["The learned potential PET-MAD, first guess at the structure, which DFT may not use (9 atoms): 21 s on 4 vCPUs (AMD EPYC).", "r²SCAN+rVV10 single point, 2 runs (9 atoms): 10 s (192 k-points) and 11 s (75 k-points, spin-polarised) on 4 vCPUs (Intel Xeon).", "r²SCAN+rVV10 relaxation (9 atoms, 75 k-points, 6 steps): 17 s on 4 vCPUs (Intel Xeon).", "r²SCAN+rVV10 single point with band energies, 4 runs (9 atoms, 75 k-points): from 9 s (bands at 15 k-points) to 14 s (bands at 61 k-points) on 4 vCPUs (Intel Xeon), summing to 43 s.", "Together these used 6.8 vCPU-minutes."]}}